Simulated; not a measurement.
{"formula": "BaZrO3", "space_group": "Pm-3m", "property": "the electronic and static permittivities, Born charges and optical vibrations at Γ", "method": {"name": "the dielectric response, starting from the crystal as relaxed in r²SCAN+rVV10", "program": "our DFT code", "run_in": "r²SCAN+rVV10", "as_run": ["Our DFT code calculated the response to a field by perturbation theory in r²SCAN, and the vibrations at Γ from displacements in r²SCAN+rVV10, for the relaxed crystal."], "by_quantity": ["birefringence: r²SCAN, of the electrons alone, at long wavelengths; in size", "electronic permittivity: r²SCAN", "refractive index: r²SCAN, of the electrons alone, at long wavelengths"], "in_general": "Perturbation theory gives the electronic permittivity and, except in most magnets, the Born charges. Where it can't take the ground state's functional, another stands in. Harmonic vibrations give the ions' part. Against measurements, r²SCAN's electronic permittivity was typically 5% off (HSE06's 2%), at worst 31% high or 66% low, and the top frequency 3%. Across 120 crystals, r²SCAN's static permittivity was typically 4% off below 20, and 21% above. Our DFT code gives the electrons' response and force constants. A repeat uses VASP. Our own scripts take slopes where runs give only forces or Berry phases, impose symmetry and sum rules, find the modes, and apply Gonze and Lee's formulas."}, "notes": ["Our DFT code calculated the response to a field by perturbation theory in r²SCAN, and the vibrations at Γ from displacements in r²SCAN+rVV10, for the relaxed crystal."], "values": {"electronic_permittivity": "4.48 (in r²SCAN)", "static_permittivity": 49.9, "refractive_index": "2.117 (in r²SCAN)", "birefringence": "0 (in r²SCAN)", "lowest_optical_vibration_at_Γ_in_cm⁻¹": 109, "highest_vibration_at_Γ_without_the_longitudinal_shift_in_cm⁻¹": 508, "highest_vibration_at_Γ_with_the_longitudinal_shift_in_cm⁻¹": 704}, "structure": {"cell": {"a": 4.193}, "sites": [["Ba", "1a", 0, 0, 0], ["Zr", "1b", 0.5, 0.5, 0.5], ["O", "3c", 0, 0.5, 0.5]], "relaxed_in": "r²SCAN+rVV10", "starting_structure": "a measured one from the Crystallography Open Database"}, "notes_on_the_results": {"notes": ["Electronic permittivity ε∞, with the ions held: 4.48. Well below the gap and above the vibrations, the mean gives a refractive index of 2.117.", "Born charges in e, as means over directions: Ba +2.71, Zr +6.01, O −2.91 (principal values −4.73, −2.00 and −2.00).", "Static permittivity, with the ions free and the cell held: 49.9. Of the 45.5 that the ions add to the mean, 25.3 comes from the vibration at 109 cm⁻¹ (kinetic energy 45% Ba, 42% O and 13% Zr) and 18.1 from that at 201 cm⁻¹ (53% Zr and 42% O). The polar vibrations' mean frequency, weighted by what each adds and taken over inverse squares, is 133 cm⁻¹.", "Optical vibrations at Γ, without the longitudinal shift, in cm⁻¹: 109* (×3), 197 (×3), 201* (×3), 508* (×3). Those marked * are infrared-active. The lowest one's kinetic energy is 45% Ba, 42% O and 13% Zr, and the highest one's 98% O. With the field that a long polar wave brings, the highest frequency in any direction is 704 cm⁻¹, and that vibration's kinetic energy is 86% O and 12% Zr."]}, "run_times": {"this_calculation": ["Our DFT code, r²SCAN+rVV10 finite-difference Γ-point phonons with their ground state (5 atoms, 128 k-points): 40 s on 4 vCPUs (Intel Xeon).", "Our DFT code, r²SCAN DFPT permittivity and Born charges with their ground state (5 atoms, 128 k-points, 128-point k-mesh for the field's response in a reduced basis): 28 s on 4 vCPUs (Intel Xeon).", "Together these used 4.5 vCPU-minutes."]}}